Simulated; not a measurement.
{"formula": "LaRhPdSb2", "space_group": "P4/nmm", "property": "Bader charges", "method": {"name": "r²SCAN, with Bader's analysis of the density", "program": "our DFT code", "known_error": "In our tests on over 100 crystals, our DFT code's and VASP's mean charges of an element differed by 0.01 e in the median, and by about 0.3 e at most, in perchlorates, where our DFT code's match a calculation with all the electrons."}, "notes": ["Sites are numbered by element in the order of the structure's list, and are given only where an element's atoms differ by 0.05 e or more.", "A Bader charge is not an oxidation state: in a salt it's usually smaller, and in an alloy it also counts how the atoms share the space.", "Our own script averages the atoms' charges, and gives any maximum of the density on a bond between two like atoms of a non-metal or metalloid to those atoms.", "Electrons between the atoms, as in an electride, count as an atom's unless the density has a maximum there.", "The values leave out spin–orbit coupling."], "values": {"mean_charges_e": {"La": 1.6, "Rh": -0.92, "Pd": -0.61, "Sb": -0.03}, "charges_of_unlike_sites_e": {"Sb1": 0.1, "Sb2": -0.16}, "mean_basin_volumes_Å3": {"La": 22.9, "Rh": 21.1, "Pd": 20.9, "Sb": 23.3}}, "structure": {"origin_choice": 2, "cell": {"a": 4.625, "c": 10.421}, "sites": [["La", "2c", 0.25, 0.25, 0.2466], ["Rh", "2c", 0.25, 0.25, 0.6157], ["Pd", "2a", 0.75, 0.25, 0], ["Sb", "2b", 0.75, 0.25, 0.5], ["Sb", "2c", 0.25, 0.25, 0.8642]], "relaxed_in": "r²SCAN", "starting_structure": "a calculated one from the Open Quantum Materials Database"}, "ground_state": {"method": "r²SCAN", "program": "our DFT code", "energy_above_hull_meV_per_atom": 0, "magnetic_order": "none"}, "run_times": {"this_property": ["Our DFT code, r²SCAN single point with Bader charges (10 atoms, 384 k-points): 30 s on 4 vCPUs (AMD EPYC)."]}}